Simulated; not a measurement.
{"formula": "FeRhO4", "space_group": "P2_1/c", "property": "plasma frequency and Fermi velocity", "method": {"name": "r²SCAN+U (U = 2.5 eV on Fe)", "program": "The DFT code and BoltzTraP2 26.3.1", "known_error": "In our tests on 28 metals, its plasma frequencies missed the measured ones by 13% in the median and were mostly too high, most of all in the magnets Fe and FeSn, at 1.7 and 2.6 times the measured."}, "notes": ["BoltzTraP2 interpolated the bands from 1212 irreducible k-points. The sums over the Fermi surface are at 300 K, without spin–orbit coupling. The plasma frequency is Drude's, unscreened. All electrons are taken to have one mean free path λ, which isn't calculated. Correlations that make electrons heavier are left out.", "These figures depend on the U, and this method can leave a real Mott insulator metallic.", "These are the figures of the magnetic order that is given, and can change much with that order.", "The remaining notes are on the crystal's structure and ground state.", "r²SCAN+U can choose the wrong magnetic order, or give one to a crystal that really has none."], "caution": "The crystal's structure or ground state is in some doubt; see the notes after the results.", "values": {"plasma_frequency_eV": 1.55, "rms_fermi_velocity_1e5_m_per_s": 1.85, "resistivity_times_mean_free_path_1e-16_ohm_m2": 41.0, "lowest_plasma_frequency_eV": 1.29, "highest_plasma_frequency_eV": 1.89, "resistivity_times_mean_free_path_along_best_axis_1e-16_ohm_m2": 30.4, "resistivity_times_mean_free_path_along_worst_axis_1e-16_ohm_m2": 57.0, "spin_polarisation_of_current_percent": 94}, "structure": {"cell": {"a": 5.456, "b": 4.459, "c": 5.458, "beta": 111.89}, "sites": [["Fe", "2a", 0, 0, 0], ["Rh", "2d", 0.5, 0, 0.5], ["O", "4e", 0.1586, 0.2022, 0.3477], ["O", "4e", 0.3443, 0.7089, 0.6584]], "relaxed_in": "r²SCAN+U (U = 2.5 eV on Fe)", "starting_structure": "a calculated one from the Alexandria database"}, "ground_state": {"method": "r²SCAN+U", "program": "dft", "energy_above_hull_meV_per_atom": 80, "magnetic_order": "ferrimagnetic"}, "notes_on_the_results": {"notes": ["The plasma frequency is 1.89 eV at 11° from c, 1.42 along b and 1.29 at 11° from the normal to the bc plane, with a root mean square of 1.55.", "The resistivity times λ is 30.4 × 10⁻¹⁶ Ω m² at 10° from c, 44.0 along b and 57.0 at 10° from the normal to the bc plane, with a harmonic mean of 41.0.", "The mean plasma frequency is 1.53 eV for the majority spin and 0.27 eV for the minority spin, which add in squares. In these sums the two spins have 0.24 and 0.03 states per eV and atom, with root-mean-square velocities of 1.94 and 0.92 × 10⁵ m/s. With one relaxation time, the current's spin polarisation is 94%, in favour of the majority spin.", "The remaining notes are on the crystal's structure and ground state.", "The crystal comes out as a metal with its U, which suits insulators: a U favours moments, and an order of charges or orbitals that would open a gap can be missed.", "The ground state leaves out spin–orbit coupling, which is strong on Rh, and can change or remove the moments, and with them the order and any gap."]}, "run_times": {"this_property": ["r²SCAN+U single point with band energies, 7 runs (12 atoms, 720 k-points, spin-polarised): from 32 s (bands at 180 k-points) to 44 s (bands at 404 k-points) on 16 vCPUs (AMD EPYC), summing to 4.2 min.", "BoltzTraP2, band interpolation and Boltzmann transport, 3 runs (12 atoms, 9 bands): from 5 s (180 irreducible k-points) to 12 s (1,212 irreducible k-points) on 4 vCPUs (AMD EPYC), summing to 23 s.", "Together these used 69 vCPU-minutes."]}}